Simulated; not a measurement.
{"property": "the equilibrium shape of a monolayer island, and the repulsion between steps, from series of vicinal faces", "crystal": "fcc Cu", "terrace": "(111)", "series": ["Steps on Cu(111), by the step's direction"], "method": "Plane-wave PAW DFT in VASP 6.6.1, in r²SCAN+rVV10, PBEsol, RPBE and LDA, with the dataset Cu (made for PBE), a cutoff of 400 eV and 0.3 eV of first-order Methfessel–Paxton smearing, from which the energies are extrapolated to none. In rVV10, b is 11.95. PBEsol relaxed the atoms, keeping their symmetry, until no force passed 0.010 eV/Å, with rough real-space projectors and 14 to 56 k-points in the whole zone. Each method's energy is a single point on that structure, stretched to the method's own bulk lattice, on 68 to 280 k-points in PBEsol and as dense a mesh in the others. Each slab's energy includes a small correction for the truncation of its Ewald sum. The runs have no spin. There is no spin–orbit, zero-point or thermal term. No reconstruction was tried, though some real faces and edges have one. The slabs are about 18 Å thick.", "definitions": "A step's energy is that of a vicinal face, which is a regular staircase of steps one layer high, less that of its terraces, from flat slabs, for each length of step. Where an edge can end in several ways the lowest counts. Elastic and dipolar forces between steps add a strength over the squared width to the lone step's energy. The fit takes that form. Its ± adds in quadrature its standard error, from few points, and its change when the terraces' energy comes from the two flat slabs of the nearest thicknesses in place of a line through all. It leaves out other errors that the points share. These terraces are narrow, and electronic interactions, which can have either sign, may outweigh that term, so a strength isn't resolved if it's within about three errors of zero, or if the energies change little more with the width than in the numerical checks. The ratios and the shape use each step's widest terraces, and not the fit. The shape is Wulff's construction for a large island one layer high at 0 K, from these directions alone. At real temperatures kinks round its corners.", "known_errors": "This method missed our check against eight ratios of step energies from measured island shapes, which are at finite temperature. r²SCAN+rVV10's median error was 14% (PBEsol 12%, LDA 10%, RPBE 21%), against our mark of 5%, and 15% for guessing that all steps are alike. It was within 7% on Cu(111), Cu(100), Al(111) and Pb(111), and 22% high on Pt(111). Those figures are for Al's first slabs, which were 18 Å thick. At 24 Å, with a denser k-mesh and wider smearing, r²SCAN+rVV10's ratio for Al(111) goes from 3% low to 7% low, which puts the wrong step lowest. In PBEsol tests, steps' energies on Cu(111), Cu(100), Ru(0001), Mo(110) and Ir(111) stayed within ±1.5% in slabs 16 to 24 Å thick. Al's were up to 17% higher at 18 Å than at 24 Å with a denser k-mesh and wider smearing. From 24 to 36 Å, four of Al's then stayed within ±3%. One on Ir(110) varied by ±9% from 18 to 30 Å, one on Pb(100) by ±10% from 18 to 24 Å, and one on Pb(111) by ±13% from 18 to 36 Å. On wide terraces of Cu and Ag, a k-mesh 1.7 times as dense each way moved them by 1 to 3%. So a ratio within about 5% of one isn't resolved.", "steps": {"the A step (close-packed, with a square microfacet)": {"vicinal_faces": ["(112)", "(335)", "(223)", "(557)"], "terraces'_widths_in_PBEsol_ang": [5.8, 8.0, 10.2, 12.4], "energies_meV_per_ang": {"r²SCAN+rVV10": [129.0, 131.8, 127.2, 131.6], "PBEsol": [124.0, 126.1, 122.1, 125.2], "RPBE": [91.2, 91.6, 90.9, 91.4], "LDA": [133.8, 136.2, 135.3, 134.8]}, "each_one's_largest_change_in_PBEsol_on_a_thinner_slab_or_a_coarser_k_mesh_meV_per_ang": [0.3, 1.5, 0.7, 1.3], "fitted_lone_step's_energy_meV_per_ang": {"r²SCAN+rVV10": "130.5 ± 2.7", "PBEsol": "124.3 ± 2.1", "RPBE": "91.3 ± 0.5", "LDA": "135.8 ± 1.0"}, "fitted_strength_of_repulsion_meV_ang": {"r²SCAN+rVV10": "-38 ± 150", "PBEsol": "5 ± 121", "RPBE": "-1 ± 23", "LDA": "-51 ± 57"}, "sides_that_symmetry_makes_alike": 3, "share_of_the_island's_outline_percent": {"r²SCAN+rVV10": 44, "PBEsol": 46, "RPBE": 44, "LDA": 46}}, "the B step (close-packed, with a triangular microfacet)": {"vicinal_faces": ["(331)", "(221)", "(553)", "(775)"], "terraces'_widths_in_PBEsol_ang": [5.1, 7.3, 9.5, 13.8], "energies_meV_per_ang": {"r²SCAN+rVV10": [130.0, 124.3, 124.2, 124.9], "PBEsol": [125.3, 120.0, 119.7, 119.3], "RPBE": [90.0, 88.0, 86.1, 84.4], "LDA": [135.7, 131.1, 130.8, 128.7]}, "each_one's_largest_change_in_PBEsol_on_a_thinner_slab_or_a_coarser_k_mesh_meV_per_ang": [2.6, 1.0, 2.3, 2.6], "fitted_lone_step's_energy_meV_per_ang": {"r²SCAN+rVV10": "122.7 ± 1.6", "PBEsol": "117.6 ± 0.9", "RPBE": "84.1 ± 0.8", "LDA": "127.9 ± 0.6"}, "fitted_strength_of_repulsion_meV_ang": {"r²SCAN+rVV10": "171 ± 64", "PBEsol": "187 ± 40", "RPBE": "171 ± 34", "LDA": "197 ± 26"}, "sides_that_symmetry_makes_alike": 3, "share_of_the_island's_outline_percent": {"r²SCAN+rVV10": 52, "PBEsol": 53, "RPBE": 56, "LDA": 53}}, "the open step along [11-2]": {"vicinal_faces": ["(132)", "(243)", "(354)", "(465)"], "terraces'_widths_in_PBEsol_ang": [5.0, 7.6, 10.1, 12.6], "energies_meV_per_ang": {"r²SCAN+rVV10": [149.2, 145.9, 146.0, 146.1], "PBEsol": [144.6, 141.7, 141.5, 140.8], "RPBE": [105.6, 102.9, 103.0, 102.9], "LDA": [155.5, 153.4, 152.4, 151.4]}, "each_one's_largest_change_in_PBEsol_on_a_thinner_slab_or_a_coarser_k_mesh_meV_per_ang": [0.8, 1.6, 1.4, 1.8], "fitted_lone_step's_energy_meV_per_ang": {"r²SCAN+rVV10": "145.0 ± 0.9", "PBEsol": "140.1 ± 0.3", "RPBE": "102.0 ± 0.5", "LDA": "151.0 ± 0.4"}, "fitted_strength_of_repulsion_meV_ang": {"r²SCAN+rVV10": "101 ± 31", "PBEsol": "111 ± 14", "RPBE": "93 ± 21", "LDA": "115 ± 15"}, "sides_that_symmetry_makes_alike": 6, "share_of_the_island's_outline_percent": {"r²SCAN+rVV10": 5, "PBEsol": 1, "RPBE": 0, "LDA": 2}}}, "lowest_step": {"r²SCAN+rVV10": "the B step (close-packed, with a triangular microfacet)", "PBEsol": "the B step (close-packed, with a triangular microfacet)", "RPBE": "the B step (close-packed, with a triangular microfacet)", "LDA": "the B step (close-packed, with a triangular microfacet)"}, "ratios_of_energies_to_that_of_the B step (close-packed, with a triangular microfacet)": {"the A step (close-packed, with a square microfacet)": {"r²SCAN+rVV10": 1.05, "PBEsol": 1.05, "RPBE": 1.08, "LDA": 1.05}, "the open step along [11-2]": {"r²SCAN+rVV10": 1.17, "PBEsol": 1.18, "RPBE": 1.22, "LDA": 1.18}}, "island's_greatest_width_divided_by_its_least": {"r²SCAN+rVV10": 1.14, "PBEsol": 1.15, "RPBE": 1.15, "LDA": 1.15}, "bulk_lattices_ang": {"r²SCAN+rVV10": {"a": 3.571}, "PBEsol": {"a": 3.57}, "RPBE": {"a": 3.677}, "LDA": {"a": 3.528}}, "run_times": ["r²SCAN+rVV10 fit of a bulk lattice, in VASP (1 atoms): 269 s on 16 vCPUs (AMD EPYC).", "PBEsol fit of a bulk lattice, in VASP (1 atoms): 50 s on 16 vCPUs (AMD EPYC).", "RPBE fit of a bulk lattice, in VASP (1 atoms): 55 s on 16 vCPUs (AMD EPYC).", "LDA fit of a bulk lattice, in VASP (1 atoms): 34 s on 16 vCPUs (AMD EPYC).", "PBEsol relaxation of a slab, in VASP, 20 runs (4 to 29 atoms): 33 to 798 s each on 16 vCPUs (AMD EPYC, Intel Xeon).", "r²SCAN+rVV10 single point of a slab, in VASP, 13 runs (4 to 29 atoms): 182 to 4,067 s each on 16 vCPUs (AMD EPYC, Intel Xeon).", "PBEsol single point of a slab, in VASP, 23 runs (4 to 29 atoms): 43 to 1,329 s each on 16 vCPUs (AMD EPYC, Intel Xeon).", "RPBE single point of a slab, in VASP, 13 runs (4 to 29 atoms): 32 to 816 s each on 16 vCPUs (AMD EPYC, Intel Xeon).", "LDA single point of a slab, in VASP, 13 runs (4 to 29 atoms): 43 to 1,207 s each on 16 vCPUs (AMD EPYC, Intel Xeon).", "PBEsol relaxation of a slab, in VASP, 14 runs (32 to 87 atoms): 290 to 2,479 s each on 32 vCPUs (AMD EPYC, Intel Xeon).", "r²SCAN+rVV10 single point of a slab, in VASP, 9 runs (32 to 87 atoms): 1,337 to 10,243 s each on 32 vCPUs (AMD EPYC, Intel Xeon).", "PBEsol single point of a slab, in VASP, 23 runs (32 to 87 atoms): 352 to 5,484 s each on 32 vCPUs (AMD EPYC, Intel Xeon).", "RPBE single point of a slab, in VASP, 9 runs (32 to 87 atoms): 603 to 7,065 s each on 32 vCPUs (AMD EPYC, Intel Xeon).", "LDA single point of a slab, in VASP, 9 runs (32 to 87 atoms): 456 to 7,311 s each on 32 vCPUs (AMD EPYC, Intel Xeon)."]}